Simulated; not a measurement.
{"formula": "K2(H3PO4)(SeO4)", "space_group": "Pc", "property": "orbital make-up of the electronic states", "method": {"name": "r²SCAN, with Löwdin's projections of the states", "program": "our DFT code", "known_error": "In our tests on 61 crystals, our DFT code and VASP agreed within 0.05 eV on a centre and 1 point on a share nine times in ten, but another choice of orbitals often changes a share by 10 to 60% of itself, and typically moves a centre by 0.1 eV, or by 0.3 for an early metal's d and 0.7 for a metal's p."}, "notes": ["Our DFT code projects the states on free atoms' orbitals, made orthogonal by Löwdin's method, and our own script averages over energy, so counts and shares are approximate.", "A shell's centre is the mean energy of the middle 80% of its filled states, over all its element's atoms, and its marks are the means around their 10% and 90% points. Its count includes its share of the bonds, so a formally empty shell has one too.", "What a shell has below the lowest energy that is counted, as in the 2s bands of N, O and F, is left out, so its count can be short.", "Energies are from the valence-band top, and states are counted down to −12 eV, or −17 for K 3p. A shell may have gaps between its marks, so its centre is a mean and needn't be a level. Weight in a distant band can pull a mark far out, and the centre too.", "The shares of the highest filled and the lowest empty state are means over any states that are degenerate with them. Those within 0.3 eV can differ, since a flatter band nearby can outweigh that state.", "These states are calculated without spin–orbit coupling, which would split Se 4p.", "The remaining notes are on the crystal's structure and ground state.", "The gap in r²SCAN is typically 20 to 30% too narrow, by our tests."], "caution": "Some of these results are doubtful; see the notes after them.", "structure": {"cell": {"a": 7.17, "b": 7.513, "c": 9.442, "beta": 128.23}, "sites": [["K", "2a", 0, 0.0462, 0], ["K", "2a", 0.2054, 0.4441, 0.4131], ["H", "2a", 0.4757, 0.2536, 0.8098], ["H", "2a", 0.5701, 0.2368, 0.1742], ["H", "2a", 0.7108, 0.1789, 0.6029], ["P", "2a", 0.4493, 0.0386, 0.9581], ["Se", "2a", 0.7426, 0.4554, 0.4493], ["O", "2a", 0.2517, 0.0908, 0.377], ["O", "2a", 0.4214, 0.2006, 0.0481], ["O", "2a", 0.4572, 0.1189, 0.8078], ["O", "2a", 0.4788, 0.456, 0.7952], ["O", "2a", 0.7008, 0.0415, 0.6066], ["O", "2a", 0.7439, 0.3733, 0.613], ["O", "2a", 0.7879, 0.2885, 0.359], ["O", "2a", 0.9542, 0.3981, 0.0343]], "relaxed_in": "r²SCAN", "starting_structure": "a calculated one from the Materials Project"}, "values": {"filled_shells": {"K 3p": {"electrons_per_atom": 6.0, "centre_eV": -10.5, "lower_mark_eV": -10.6, "upper_mark_eV": -10.4}, "H 1s": {"electrons_per_atom": 0.4, "centre_eV": -7.49, "lower_mark_eV": -9.4, "upper_mark_eV": -3.5}, "P 3p": {"electrons_per_atom": 1.1, "centre_eV": -5.38, "lower_mark_eV": -8.0, "upper_mark_eV": -2.2}, "Se 4p": {"electrons_per_atom": 1.4, "centre_eV": -4.8, "lower_mark_eV": -5.7, "upper_mark_eV": -3.4}, "O 2p": {"electrons_per_atom": 5.0, "centre_eV": -2.34, "lower_mark_eV": -6.7, "upper_mark_eV": -0.3}}, "shares_within_0.3_eV_of_the_valence_band_top_percent": {"O 2p": 99, "the rest": 1}, "shares_within_0.3_eV_of_the_conduction_band_bottom_percent": {"O 2p": 30, "H 1s": 3, "the rest": 67}, "shares_of_the_highest_filled_state_percent": {"O 2p": 99, "the rest": 1}, "shares_of_the_lowest_empty_state_percent": {"O 2p": 25, "H 1s": 3, "the rest": 72}}, "ground_state": {"method": "r²SCAN", "program": "our DFT code", "energy_above_hull_meV_per_atom": 0, "magnetic_order": "none"}, "notes_on_the_results": {"notes": ["The highest energy at which K 3p holds most of the states is −10.32 eV, and the next band begins 0.60 eV above that.", "The rest of the states lies in shells that aren't named, such as most elements' outer s, or in no orbital, as between the atoms. At the conduction-band bottom it is so large that the named shells are a poor description. Most metals' empty p shells aren't projected on, so their neighbours' counts and shares take in part of that weight."]}, "run_times": {"this_property": ["Our DFT code, r²SCAN single point with density of states (30 atoms, 4×4×4 k-mesh, 8×8×8 k-mesh for the density of states): 2.3 min on 16 vCPUs (Intel Xeon)."]}}